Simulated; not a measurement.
{"formula": "Na5AsS4Cl2", "space_group": "Amm2", "property": "effective masses", "method": {"name": "r²SCAN+rVV10 without spin–orbit coupling or phonons, as the bare bands' conductivity masses, averaged over each edge's carriers at 300 K", "program": "The DFT code and BoltzTraP2 26.3.1", "known_error": "In our tests against HSE06 with spin–orbit coupling, r²SCAN's mean masses were 8% off for the electrons of 12 semiconductors and 13% off for the holes of nine, which were mostly too light."}, "notes": ["A carrier's mass is the harmonic mean over directions.", "The distance to the next band is the least at one k-point, among the states within 0.1 eV of the edge.", "Coordinates of k are in the reciprocal axes of the conventional cell.", "The remaining notes are on the crystal's structure and ground state.", "The gap in r²SCAN+rVV10 is typically 20 to 30% too narrow, by our tests."], "structure": {"cell": {"a": 8.071, "b": 10.726, "c": 6.689}, "sites": [["Na", "2a", 0, 0, 0], ["Na", "8f", 0.2543, 0.1957, 0.4852], ["As", "2b", 0.5, 0, 0.9718], ["S", "4c", 0.2826, 0, 0.78], ["S", "4e", 0.5, 0.1624, 0.1667], ["Cl", "4d", 0, 0.198, 0.2271]], "relaxed_in": "r²SCAN+rVV10", "starting_structure": "a calculated one, made by putting other elements into a structure from the Materials Project or the Crystallography Open Database and relaxing it with the learned potential PET-OMat"}, "values": {"electron_mass_mₑ": 1.5, "electron_masses_by_direction_mₑ": {"along b": 0.96, "along a": 1.2, "along c": 4.8}, "electron_density_of_states_mass_mₑ": 1.8, "effective_density_of_conduction_states_at_300_K_per_cm3": 6.2e+19, "conduction_bottom_at": "zone-boundary point k = (0, 1, 0)", "distance_to_the_next_conduction_band_eV": 2.0, "hole_mass_mₑ": 1.9, "hole_masses_by_direction_mₑ": {"along b": 0.85, "along c": 2.5, "along a": 26}, "hole_density_of_states_mass_mₑ": 2.7, "effective_density_of_valence_states_at_300_K_per_cm3": 1.1e+20, "valence_top_at": "zone-boundary point k = (0.5, 1, 0)", "distance_to_the_next_valence_band_eV": 0.22}, "ground_state": {"method": "r²SCAN+rVV10", "program": "dft", "energy_above_hull_meV_per_atom": 48, "magnetic_order": "none"}, "run_times": {"this_property": ["r²SCAN+rVV10 single point with band energies, 5 runs (12 atoms, 45 k-points): from 12 s (bands at 40 k-points) to 25 s (bands at 320 k-points) on 16 vCPUs, summing to 90 s.", "BoltzTraP2, band interpolation and Boltzmann transport (12 atoms, 4 bands, 438 irreducible k-points): 3 s on 4 vCPUs (Intel Xeon).", "Together these used 24 vCPU-minutes."]}}